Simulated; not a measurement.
{"formula": "C16H24Mn2N2O10", "space_group": "P-1", "property": "band gap and magnetic moments under pressure", "method": {"name": "r²SCAN+rVV10, from cells of slightly less and more volume with the shape and atoms relaxed, at 0 K", "program": "dft", "known_error": "In our tests of r²SCAN on nine mostly stiff crystals without moments, the gap's dE/d ln V was on average 1.0 eV from the measured one and its dE/dP 7 meV per GPa, though a soft crystal's error per GPa can be many times that, and those tests say nothing of a magnet's slopes."}, "notes": ["Its molecules, chains or layers are only weakly bound to one another, so the modulus, and any slope per GPa, is rough.", "The remaining notes are on the crystal's structure and ground state.", "Without a U, the gap in r²SCAN+rVV10 of a compound with moments on an open d shell can be several times too narrow.", "r²SCAN+rVV10 can choose the wrong magnetic order, or give one to a crystal that really has none."], "structure": {"cell": {"a": 6.412, "b": 7.955, "c": 10.248, "alpha": 100.66, "beta": 102.93, "gamma": 105.63}, "sites": [["N", "2i", 0.0508, 0.2819, 0.0418], ["H", "2i", 0.0184, 0.5108, 0.8386], ["H", "2i", 0.06, 0.4021, 0.3783], ["H", "2i", 0.051, 0.9889, 0.7633], ["H", "2i", 0.2553, 0.205, 0.83], ["H", "2i", 0.2442, 0.6479, 0.9893], ["H", "2i", 0.2454, 0.4579, 0.6912], ["H", "2i", 0.1829, 0.7308, 0.8404], ["H", "2i", 0.3431, 0.491, 0.1672], ["H", "2i", 0.2493, 0.0463, 0.9296], ["H", "2i", 0.2837, 0.2914, 0.225], ["H", "2i", 0.3958, 0.5508, 0.584], ["H", "2i", 0.3921, 0.2962, 0.0808], ["Mn", "2i", 0.3982, 0.9693, 0.3541], ["C", "2i", 0.0218, 0.8393, 0.0813], ["C", "2i", 0.039, 0.4165, 0.4821], ["C", "2i", 0.1091, 0.6483, 0.9035], ["C", "2i", 0.1431, 0.0961, 0.8579], ["C", "2i", 0.1479, 0.7505, 0.5205], ["C", "2i", 0.2598, 0.4342, 0.5859], ["C", "2i", 0.281, 0.3434, 0.1331], ["C", "2i", 0.3357, 0.2707, 0.5562], ["O", "2i", 0.1448, 0.7891, 0.4063], ["O", "2i", 0.2299, 0.896, 0.1452], ["O", "2i", 0.2876, 0.1842, 0.4309], ["O", "2i", 0.2976, 0.8351, 0.6342], ["O", "2i", 0.4496, 0.2341, 0.6578]], "relaxed_in": "r²SCAN+rVV10", "starting_structure": "a measured one from the Crystallography Open Database"}, "values": {"gap_slope_with_pressure_meV_per_GPa": -52.8, "gap_slope_with_log_volume_eV": 1.14, "least_direct_gap_slope_with_log_volume_eV": 1.06, "log_moment_slope_with_log_volume": 0.06, "hydrostatic_bulk_modulus_GPa": 21.6}, "ground_state": {"method": "r²SCAN+rVV10", "program": "dft", "energy_above_hull_meV_per_atom": 122, "band_gap_eV": 2.62, "magnetic_order": "antiferromagnetic"}, "notes_on_the_results": {"notes": ["With 2% less and more volume (steps of 0.02 in ln V), and the shape and atoms relaxed, in the same magnetic order, the pressure changes by +0.46 and −0.40 GPa, which is a bulk modulus of 21.6 GPa. Each 1% of volume changes a by 0.43%, b by 0.10% and c by 0.62%, and the angles too.", "The r²SCAN+rVV10 gap changes by −22 meV when squeezed and by +24 meV when stretched, so dE/d ln V is 1.14 eV and dE/dP is −52.8 meV per GPa.", "The least direct gap changes by −20 meV when squeezed and by +22 meV when stretched, so its dE/d ln V is 1.06 eV and its dE/dP is −49.0 meV per GPa.", "The integral of the spin density's size, which is 0.18 μB per atom, changes by −0.13% when squeezed and by +0.10% when stretched, so d ln m/d ln V is 0.06."]}, "run_times": {"this_property": ["r²SCAN+rVV10 relaxation in a fixed cell, 11 runs (54 atoms, 96 k-points, spin-polarised): from 2.4 min (2 steps) to 15 min (10 steps) on 16 vCPUs, summing to 85 min.", "r²SCAN+rVV10 single point with band energies, 3 runs (54 atoms, 96 k-points, bands at 48 k-points, spin-polarised): 1.7 to 3.8 min each on 16 vCPUs (Intel Xeon), summing to 7.8 min.", "Together these used 25 vCPU-hours."]}}